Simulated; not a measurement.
{"formula": "La2IrAuC", "space_group": "P4/mmm", "property": "Mössbauer parameters", "of": {"nucleus": "197Au"}, "method": {"name": "r²SCAN", "program": "dft", "known_error": "Those of linear gold(I) were 11 to 38% too small, and those of square-planar gold(III) up to 1.9 mm/s off, most of all where the measured one is near zero."}, "notes": ["Spin–orbit coupling is left out, which can move the gradients at and beside Ir and Au. In our tests it moved some heavy elements' by next to nothing, and Bi's in Bi₂Se₃ by over half.", "The line was fitted to shifts from −1.47 to +2.45 mm/s, so one outside that range may be further off."], "structure": {"cell": {"a": 5.382, "c": 3.853}, "sites": [["La", "2e", 0, 0.5, 0.5], ["Ir", "1a", 0, 0, 0], ["Au", "1c", 0.5, 0.5, 0], ["C", "1b", 0, 0, 0.5]], "relaxed_in": "r²SCAN", "starting_structure": "a calculated one from the Alexandria database"}, "values": {"sites": {"Au": {"isomer_shift_mm_per_s": null, "quadrupole_splitting_mm_per_s": -0.75, "Vzz_1e21_V_per_m2": -7.07, "asymmetry": 0, "Vzz_axis": "along c"}}}, "ground_state": {"method": "r²SCAN", "program": "dft", "energy_above_hull_meV_per_atom": 0, "magnetic_order": "none"}, "notes_on_the_results": {"notes": ["The parameters are for atoms at rest. Velocities are for the γ ray of 77.3 keV. The splitting has the sign of eQVzz, for the ground level's tabulated quadrupole moment Q of +547 mb (Stone, IAEA, INDC(NDS)-0833, 2021).", "At Au the isomer shift comes out as +6.68 mm/s.", "By Löwdin's projections in the DFT code, Au's d orbitals hold 9.65 electrons, and dxy + dx²−y² − (dxz + dyz)/2 − dz² is +0.02, with z along the axis of Vzz. These counts move charge from anions to cations, so they compare only between sites with like neighbours, and to about 0.03 electron. A positive imbalance makes Vzz more positive, but uneven p orbitals, which aren't counted, often outweigh it.", "The isomer shift is against a source in Pt, from the density at the nucleus by a straight line that is fitted to the measured shifts of 12 sites. It misses those by nearly a fifth of their range, so the shift isn't given as a value."]}, "run_times": {"this_property": ["r²SCAN single point with electric field gradients (5 atoms, 3,388 k-points): 53 s on 4 vCPUs (Intel Xeon).", "r²SCAN single point with electric field gradients on a coarser k-mesh as a check (5 atoms, 1,584 k-points): 47 s on 4 vCPUs (Intel Xeon).", "r²SCAN single point (5 atoms, 784 k-points): 15 s on 4 vCPUs (AMD EPYC).", "Together these used 7.7 vCPU-minutes."]}}